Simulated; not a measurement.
{"formula": "La2Sc3Si4", "space_group": "P2_1/c", "property": "relaxed structure and formation energy", "method": {"name": "r²SCAN", "program": "dft", "known_error": "On alloys and other crystals with few anions or none in our tests, it missed measured formation enthalpies by 0.05 eV per atom and volumes by 1.5% on average. Its competing phases and elements may have used any of our builds. Put on one zero, their energies agreed within 0.13 meV per atom in nine of ten, but about one magnetic run in fifty ended in another state."}, "notes": ["A learned potential took the relaxation's first steps, and DFT finished it. No distortion of lower symmetry was looked for, except any that an order of spins or orbitals brings, so the crystal may be unstable against one.", "The hull is built from a list of measured and predicted phases of these elements, in the same method. Most of those were relaxed by a learned potential and then loosely by DFT, which in a few left the potential's cell as it was.", "In our tests the cohesive energies of 22 transition metals missed by 0.4 eV per atom on average, and a compound carries its elements' errors in proportion.", "The states at the Fermi level are averaged over about 0.1 eV.", "A label such as Sc1 counts that element's sites, in the structure's order.", "The formation energy is relative to double hcp La, hcp Sc (ferromagnetic in r²SCAN, unlike the real metal; the moments lower that metal by about 40 meV per Sc atom) and diamond Si."], "structure": {"cell": {"a": 7.557, "b": 7.609, "c": 7.309, "beta": 108.06}, "sites": [["La", "4e", 0.3064, 0.1705, 0.4267], ["Sc", "2a", 0, 0, 0], ["Sc", "4e", 0.2463, 0.675, 0.2472], ["Si", "4e", 0.001, 0.1224, 0.629], ["Si", "4e", 0.4203, 0.5375, 0.6226]], "relaxed_in": "r²SCAN", "before_relaxation": {"source": "a calculated one from the Alexandria database", "space_group": "P2_1/c", "cell": {"a": 7.549, "b": 7.58, "c": 7.293, "beta": 108.07}, "sites": [["La", "4e", 0.3072, 0.1702, 0.4272], ["Sc", "2a", 0, 0, 0], ["Sc", "4e", 0.2474, 0.6761, 0.2479], ["Si", "4e", 0.0016, 0.1215, 0.6283], ["Si", "4e", 0.4207, 0.5375, 0.6234]]}}, "values": {"formation_energy_eV_per_atom": -0.836, "energy_above_hull_meV_per_atom": 0, "cohesive_energy_eV_per_atom": 5.13, "band_gap_eV": 0.0, "states_at_fermi_level_per_eV_per_atom": 0.82, "unenhanced_sommerfeld_coefficient_mJ_per_K2_per_mol_of_atoms": 1.92, "density_g_per_cm3": 4.36, "volume_Å3_per_atom": 22.19, "magnetic_order": "none", "dimensions_of_bonding": 3, "is_polar": false, "nearest_neighbours_Å": {"Si–Si": 2.52, "Sc–Si": 2.78, "La–Si": 3.06}, "neighbours": {"La": "7 Si at 3.06 to 3.45 Å, 4 Sc at 3.51 to 3.67 Å and 3 La (1 at 3.81 and 2 at 3.85 Å)", "Sc1": "6 Si (2 at 2.87, 2 at 3.02 and 2 at 3.03 Å), 4 Sc at 3.28 Å and 4 La (2 at 3.51 and 2 at 3.56 Å)", "Sc2": "6 Si at 2.78 to 2.90 Å, 2 Sc at 3.28 Å and 2 La at 3.64 and 3.67 Å", "Si1": "1 Si at 2.65 Å, 5 Sc at 2.78 to 3.02 Å and 3 La (1 at 3.07, 1 at 3.12 and 1 at 3.15 Å)", "Si2": "1 Si at 2.52 Å, 4 Sc at 2.84 to 3.03 Å and 4 La (1 at 3.06, 2 at 3.13 and 1 at 3.45 Å)"}, "lowest_mixture_of_other_formulas": [{"formula": "LaSi", "space_group": "Cmcm", "share_of_atoms": 0.444, "formation_energy_eV_per_atom": -0.809, "structure_is_from": "the Materials Project"}, {"formula": "Sc5Si3", "space_group": "P6_3/mcm", "share_of_atoms": 0.444, "formation_energy_eV_per_atom": -0.81, "structure_is_from": "the Materials Project"}, {"formula": "ScSi", "space_group": "Cmcm", "share_of_atoms": 0.111, "formation_energy_eV_per_atom": -0.87, "structure_is_from": "the Materials Project"}], "energy_above_that_mixture_meV_per_atom": -20}, "notes_on_the_results": {"notes": ["Another structure of this formula, one built by analogy with a form of Pr₂Sc₃Si₄, in space group Pnma, lies 5 meV per atom below the crystal, which counts as a tie, and has nearly the same volume.", "Weak moments appear on a coarse mesh of k-points, but the finest leaves only a net 0.45 μB in its cell of 18 atoms, which counts as a trace."]}, "run_times": {"relaxation_and_ground_state": ["The learned potential PET-MAD, first guess at the structure, which DFT may not use (18 atoms): 13 s on 4 vCPUs (AMD EPYC).", "r²SCAN single point (18 atoms, 24 k-points, spin-polarised): 37 s on 4 vCPUs (AMD EPYC).", "r²SCAN single point, 14 runs: from 16 s (18 atoms, 90 k-points, light settings) to 2.1 min (18 atoms, 240 k-points, spin-polarised) on 16 vCPUs (AMD EPYC), summing to 9.6 min.", "r²SCAN relaxation (18 atoms, 96 k-points, spin-polarised, 7 steps): 98 s on 16 vCPUs (AMD EPYC).", "r²SCAN single point with band energies (18 atoms, 126 k-points, bands at 201 k-points): 30 s on 16 vCPUs (AMD EPYC).", "Together these used 3.2 vCPU-hours."]}}